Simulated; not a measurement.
{"formula": "La2Pd3CuSi4", "space_group": "P-4m2", "property": "optical response and colour of a metal", "method": {"name": "r²SCAN", "program": "dft", "known_error": "In our tests on 21 metals, its reflectance near 633 nm missed the measured one by 4 percentage points in the median, but by 19 to 28 in copper, TiN and AuAl₂, and in an earlier test by 38 in VN."}, "notes": ["The spectrum is that of independent particles, without local fields or spin–orbit coupling. The free electrons' damping isn't calculated, but taken as 0.1 eV. The transitions between bands are smeared by 0.1 eV, and their lifetimes, which would smooth peaks and dips, are left out.", "A reflectance is a flat surface's at normal incidence, and the colour is that of its mirror reflection in daylight. They and ε are means over polarisations. The film is free-standing and has that mean ε, and the sunlight is AM1.5G. The sphere is far smaller than the wavelength, and a value for a range is a mean over photon energy.", "r²SCAN misplaces the f levels of La, so the transitions from or to them are unreliable.", "The lowest plasmon is taken as the first energy at which ε₁ rises through zero with an ε₂ under 2, or under 5 if that zero is sharp. The strongest peak of energy loss can lie far higher. Over 8 eV ε₁ often grazes zero, so the plasmon can be many eV wide, and another zero could have counted. Its energy hasn't been tested against measurement."], "values": {"unscreened_plasma_energy_of_free_electrons_eV": 4.82, "least_unscreened_plasma_energy_over_polarisations_eV": 3.68, "polarisation_of_plasmon_and_onset": "across c", "lowest_plasmon_eV": 15.05, "interband_onset_eV": null, "reflectance_percent": {"450 nm": 43, "550 nm": 46, "633 nm": 50, "650 nm": 50}, "permittivity_at_633_nm": {"ε1": -1.3, "ε2": 14}, "interband_ε2": {"0.5 eV": 53, "0.75 eV": 38, "1 eV": 23, "1.25 eV": 20, "1.5 eV": 15, "2 eV": 14, "3 eV": 9.1, "5 eV": 7.1}, "plasmonic_quality_−ε1/ε2_at_633_nm": 0.09, "colour_CIELAB": {"L*": 74, "a*": 3, "b*": 5, "C*": 6}, "sunlight_absorbed_by_an_opaque_piece_percent": 42, "daylight_through_a_10_nm_film_percent": 36, "width_of_hyperbolic_range_eV": 0.0, "absorption_of_a_small_sphere_in_water_um2_per_um3": {"400 to 700 nm": 22, "700 to 1350 nm": 7.4}, "mean_interband_ε2_from_800_to_2500_nm": 27}, "structure": {"cell": {"a": 4.258, "c": 9.986}, "sites": [["La", "2g", 0, 0.5, 0.25], ["Pd", "1a", 0, 0, 0], ["Pd", "2g", 0, 0.5, 0.621], ["Cu", "1b", 0.5, 0.5, 0], ["Si", "1c", 0.5, 0.5, 0.5], ["Si", "1d", 0, 0, 0.5], ["Si", "2g", 0, 0.5, 0.8725]], "relaxed_in": "r²SCAN", "starting_structure": "a calculated one from the Alexandria database"}, "ground_state": {"method": "r²SCAN", "program": "dft", "energy_above_hull_meV_per_atom": 31, "magnetic_order": "none"}, "notes_on_the_results": {"notes": ["The free electrons' plasma energy is 4.82 eV (5.3 across c and 3.7 along c). The plasmon is given for light polarised across c, where the crystal conducts best. That polarisation's ε₁ first rises through zero at 3.36 eV, but with an ε₂ of 7.7 that is too damped to count as a plasmon. The lowest zero that is sharp, or has little loss, is the plasmon at 15.05 eV.", "For light polarised across c, the ε₂ of the transitions between bands is already over 1 at 0.3 eV, the lowest energy that is looked at, so no onset is given. A clear window, in which it stays under 1 just above the plasmon, is looked for only where the plasmon lies under 5 eV.", "At 633 nm, depending on the polarisation, it reflects 52% across c and 47% along c, a contrast of 5 points.", "The absorption of a small sphere of it in water has no strong, clear peak between 0.5 and 5 eV, but rises to 59 μm² per μm³ by 5 eV. The sphere's plasmon needs ε₁ near −3.5 and a small ε₂.", "From 2.17 eV to 3.36 eV, ε₁ is negative for one polarisation and positive for another, and that is the widest of several such stretches. But to count as hyperbolic it has to be larger in size than ε₂ in both, and no such range is 0.05 eV wide. Within that stretch it comes nearest at 2.84 eV, where ε is −1.5 + 10i across c and 3.6 + 8.8i along c."]}, "run_times": {"this_property": ["r²SCAN single point with independent-particle optics (10 atoms, 294 k-points, 147-point k-mesh for the optics, 151 bands, k·p interpolation between the k-points): 1.8 min on 4 vCPUs (AMD EPYC)."]}}